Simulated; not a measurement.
{"formula": "KPbYCl6", "space_group": "P-31c", "property": "Bader charges", "method": {"name": "r²SCAN+rVV10, with Bader's analysis of the density", "program": "our DFT code", "known_error": "In our tests on over 100 crystals, our DFT code's and VASP's mean charges of an element differed by 0.01 e in the median, and by about 0.3 e at most, in perchlorates, where our DFT code's match a calculation with all the electrons."}, "notes": ["A Bader charge is not an oxidation state: in a salt it's usually smaller, and in an alloy it also counts how the atoms share the space.", "Our own script averages the atoms' charges, and gives any maximum of the density on a bond between two like atoms of a non-metal or metalloid to those atoms.", "The values leave out spin–orbit coupling.", "The remaining notes are on the crystal's structure and ground state.", "The gap of a halide in r²SCAN+rVV10 is typically 25 to 35% too narrow, by our tests.", "With spin–orbit coupling a gap in r²SCAN+rVV10 is usually too narrow, so it needn't be nearer the real one than the gap without."], "values": {"mean_charges_e": {"K": 0.88, "Pb": 1.35, "Y": 2.18, "Cl": -0.73}, "mean_basin_volumes_Å3": {"K": 21.8, "Pb": 24.5, "Y": 13.9, "Cl": 36.2}}, "structure": {"cell": {"a": 7.247, "c": 12.547}, "sites": [["K", "2b", 0, 0, 0], ["Pb", "2c", "1/3", "2/3", 0.25], ["Y", "2d", "2/3", "1/3", 0.25], ["Cl", "12i", 0.0256, 0.3758, 0.63]], "relaxed_in": "r²SCAN+rVV10", "starting_structure": "a calculated one from the Alexandria database"}, "ground_state": {"method": "r²SCAN+rVV10", "program": "our DFT code", "energy_above_hull_meV_per_atom": 44, "magnetic_order": "none"}, "notes_on_the_results": {"notes": ["The basins leave out 3% of the cell, where the density is under 0.001 electrons per bohr³."]}, "run_times": {"this_property": ["Our DFT code, r²SCAN+rVV10 single point with Bader charges (18 atoms, 75 k-points): 11 s on 16 vCPUs (Intel Xeon)."]}}